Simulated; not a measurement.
{"formula": "C2H5CuO4P", "space_group": "P2_1/c", "property": "effective masses", "method": {"name": "r²SCAN+rVV10 without spin–orbit coupling or phonons, as the bare bands' conductivity masses, averaged over each edge's carriers at 300 K", "program": "The DFT code and BoltzTraP2 26.3.1", "known_error": "We have no test on magnets or on bands as narrow as its electrons' and holes', whose masses depend strongly on the functional, and whose real carriers often hop as small polarons."}, "notes": ["The layers lie in the bc plane.", "A carrier's mass is the harmonic mean over directions.", "The distance to the next band is the least at one k-point, among the states within 0.1 eV of the edge.", "The moments are held in their order, which a real crystal may have lost at 300 K. Another order, even of nearly the same energy, can halve or double a heavy mass.", "Values are capped at 50 mₑ. A heavier mass is only rough, and the interpolation's noise can make it far too light.", "Coordinates of k are in the reciprocal axes of the conventional cell.", "The remaining notes are on the crystal's structure and ground state.", "r²SCAN binds monovalent Cu in oxides too weakly against divalent Cu and the metal, by about 0.1 eV for each Cu atom in our test against measurement. So it makes Cu₂O unstable against CuO and Cu, though the real one is stable.", "Without a U, the gap in r²SCAN+rVV10 of a compound with moments on an open d shell can be several times too narrow.", "r²SCAN+rVV10 can choose the wrong magnetic order, or give one to a crystal that really has none."], "caution": "Some of these results are doubtful; see the notes after them.", "values": {"electron_mass_mₑ": "over 50", "electron_masses_by_direction_mₑ": {"along c": 42, "normal to the bc plane": "over 50", "along b": "over 50"}, "electron_mass_within_layers_mₑ": "over 50", "electron_density_of_states_mass_mₑ": 17, "effective_density_of_conduction_states_at_300_K_per_cm3": 1.8e+21, "conduction_bottom_at": "zone-boundary point k = (0, 0.5, 0.5)", "distance_to_the_next_conduction_band_of_its_spin_eV": 0.04, "hole_mass_mₑ": 15, "hole_masses_by_direction_mₑ": {"along b": 6.9, "at 17° from the normal to the ab plane": 27, "at 17° from a": 48}, "hole_mass_within_layers_mₑ": 11, "hole_density_of_states_mass_mₑ": 14, "effective_density_of_valence_states_at_300_K_per_cm3": 1.3e+21, "valence_top_at": "near k = (0.16, 0.12, −0.35)", "distance_to_the_next_valence_band_of_its_spin_eV": 0.01}, "structure": {"cell": {"a": 9.681, "b": 7.545, "c": 7.178, "beta": 95.34}, "sites": [["Cu", "4e", 0.0453, 0.1882, 0.0658], ["H", "4e", 0.1902, 0.562, 0.6501], ["H", "4e", 0.2015, 0.072, 0.3183], ["H", "4e", 0.3537, 0.677, 0.3721], ["H", "4e", 0.4155, 0.1453, 0.6305], ["H", "4e", 0.4588, 0.521, 0.7066], ["C", "4e", 0.3343, 0.5703, 0.271], ["C", "4e", 0.4359, 0.0376, 0.7296], ["P", "4e", 0.1603, 0.5491, 0.1686], ["O", "4e", 0.0651, 0.5064, 0.3223], ["O", "4e", 0.1252, 0.7268, 0.0713], ["O", "4e", 0.1551, 0.1043, 0.5272], ["O", "4e", 0.2118, 0.0626, 0.1819]], "relaxed_in": "r²SCAN+rVV10", "starting_structure": "a measured one from the Crystallography Open Database"}, "ground_state": {"method": "r²SCAN+rVV10", "program": "dft", "energy_above_hull_meV_per_atom": 179, "magnetic_order": "antiferromagnetic", "kind_of_order_is_decided_in_this_method": false}, "notes_on_the_results": {"notes": ["Electrons, whose edge lies at the zone-boundary point k = (0, 0.5, 0.5): 42.2 mₑ along c, 210 normal to the bc plane and 210 along b, with a harmonic mean of 90. Within the layers the mass runs from 42.2 mₑ along c to 210 along b, with a harmonic mean of 70, or 45.8 with the heavier counted as 50. Their density-of-states mass, with all bands and valleys, is 17.4 mₑ. At the edge's own wavevector, the next band of its spin lies 0.11 eV higher. Among the states within 0.1 eV of the edge, that vertical distance falls to about 0.04 eV.", "The valence band comes within 0.02 eV of its top at a point near k = (0.12, 0.1, −0.33) too.", "HSE06 puts the valence top at Γ, so the holes' masses may differ from these.", "The gap of these bands, 1.86 eV, is well under HSE06's, 4.21, but HSE06 can overstate the gaps of such compounds, so either may be the nearer.", "The remaining notes are on the crystal's structure and ground state.", "The magnetic order is undecided, since the lowest states are too close to rank with confidence.", "The gap depends on the order: in r²SCAN+rVV10 and on the same k-points, another state, with a net moment of 0.5 μB per formula unit, has a gap that is 0.05 eV narrower."]}, "run_times": {"this_property": ["r²SCAN+rVV10 single point with band energies, 6 runs (52 atoms, 72 k-points, spin-polarised): from 42 s (bands at 1 k-point) to 2.2 min (bands at 320 k-points) on 16 vCPUs (AMD EPYC), summing to 9.6 min.", "BoltzTraP2, band interpolation and Boltzmann transport (52 atoms, 12 bands, 590 irreducible k-points): 7 s on 4 vCPUs (Intel Xeon).", "Together these used 2.6 vCPU-hours."]}}